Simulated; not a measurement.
{"formula": "Ag2PbCl4", "space_group": "C2/m", "property": "band gap", "method": {"name": "HSE06, without phonons or spin–orbit coupling, but for the values that name the coupling", "program": "dft", "known_error": "In our tests on ten halides of Tl or Pb, HSE06 without spin–orbit coupling missed the measured gap by 0.3 eV on average, either way."}, "notes": ["HSE06's band edges were sought on its k-mesh, at points where the ground state's bands lie at or near their edges, and where its own levels pointed to a narrower gap. So a place that symmetry doesn't fix is usually taken from those bands, and is only rough.", "The change that spin–orbit coupling makes to the gap is from HSE06 made self-consistent with it.", "In our tests on five halides of Tl or Pb, HSE06's gap with the coupling was 0.4 to 1.0 eV narrower than the measured one.", "Coordinates of k are in the reciprocal axes of the conventional cell."], "structure": {"cell": {"a": 11.533, "b": 4.354, "c": 7.612, "beta": 102.88}, "sites": [["Ag", "4i", 0.3726, 0, 0.442], ["Pb", "2a", 0, 0, 0], ["Cl", "4i", 0.123, 0, 0.3772], ["Cl", "4i", 0.3675, 0, 0.1101]], "relaxed_in": "r²SCAN+rVV10", "starting_structure": "a calculated one from the Alexandria database"}, "values": {"band_gap_eV": 3.92, "gap_type": "indirect", "valence_top_at": "zone-boundary point k = (0, 0, 0.5)", "conduction_bottom_at": "near k = (0.35, 0, 0.03)", "least_direct_gap_eV": 4.05, "least_direct_gap_at": "zone-boundary point k = (0, 0, 0.5)", "band_gap_with_spin_orbit_eV": 3.6, "least_direct_gap_with_spin_orbit_eV": 3.76}, "ground_state": {"method": "r²SCAN+rVV10", "program": "dft", "energy_above_hull_meV_per_atom": 62, "band_gap_eV": 3.03, "band_gap_with_spin_orbit_eV": 2.77, "magnetic_order": "none"}, "run_times": {"this_property": ["HSE06 single point with band energies, 2 runs (7 atoms, 30 k-points): 12 s (bands at 2 k-points) and 13 s (bands at 6 k-points) on 16 vCPUs (Intel Xeon).", "HSE06+SOC single point with band energies (7 atoms, 30 k-points, bands at 2 k-points): 77 s on 16 vCPUs (Intel Xeon).", "Together these used 27 vCPU-minutes."]}}